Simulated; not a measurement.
{"formula": "KNbBr6", "space_group": "F-43m", "property": "orbital make-up of the electronic states", "method": {"name": "r²SCAN+rVV10, with Löwdin's projections of the states", "program": "our DFT code", "known_error": "In our tests on 61 crystals, our DFT code and VASP agreed within 0.05 eV on a centre and 1 point on a share nine times in ten, but another choice of orbitals often changes a share by 10 to 60% of itself, and typically moves a centre by 0.1 eV, or by 0.3 for an early metal's d and 0.7 for a metal's p."}, "notes": ["Our DFT code projects the states on free atoms' orbitals, made orthogonal by Löwdin's method, and our own script averages over energy, so counts and shares are approximate.", "A shell's centre is the mean energy of the middle 80% of its filled states, over all its element's atoms, and its marks are the means around their 10% and 90% points. Its count includes its share of the bonds, so a formally empty shell has one too.", "Energies are from the valence-band top, and states are counted down to −17 eV. A shell may have gaps between its marks, so its centre is a mean and needn't be a level. Weight in a distant band can pull a mark far out, and the centre too.", "The shares of the highest filled and the lowest empty state are means over any states that are degenerate with them. Those within 0.3 eV can differ, since a flatter band nearby can outweigh that state.", "The rest of the states lies in shells that aren't named, such as most elements' outer s, or in no orbital, as between the atoms. Most metals' empty p shells aren't projected on, so their neighbours' counts and shares take in part of that weight.", "These states are calculated without spin–orbit coupling, which would split Br 4p.", "The remaining notes are on the crystal's structure and ground state.", "The gap of a halide in r²SCAN+rVV10 is typically 25 to 35% too narrow, by our tests."], "caution": "The crystal's structure or ground state is in some doubt; see the notes after the results.", "values": {"filled_shells": {"K 3p": {"electrons_per_atom": 6.0, "centre_eV": -12.65, "lower_mark_eV": -12.7, "upper_mark_eV": -12.6}, "Nb 4d": {"electrons_per_atom": 3.6, "centre_eV": null, "lower_mark_eV": null, "upper_mark_eV": -2.3}, "Br 4p": {"electrons_per_atom": 5.3, "centre_eV": -1.73, "lower_mark_eV": -3.4, "upper_mark_eV": -0.4}}, "shares_within_0.3_eV_of_the_valence_band_top_percent": {"Br 4p": 100}, "shares_within_0.3_eV_of_the_conduction_band_bottom_percent": {"Nb 4d": 68, "Br 4p": 28, "the rest": 4}, "shares_of_the_highest_filled_state_percent": {"Br 4p": 100}, "shares_of_the_lowest_empty_state_percent": {"Nb 4d": 71, "Br 4p": 23, "the rest": 6}}, "structure": {"cell": {"a": 10.338}, "sites": [["K", "4a", 0, 0, 0], ["Nb", "4c", 0.25, 0.25, 0.25], ["Br", "24g", 0.0058, 0.25, 0.25]], "relaxed_in": "r²SCAN+rVV10", "starting_structure": "a calculated one, made by putting other elements into a structure from the Materials Project or the Crystallography Open Database and relaxing it with the learned potential PET-OMat"}, "ground_state": {"method": "r²SCAN+rVV10", "program": "our DFT code", "energy_above_hull_meV_per_atom": 28, "magnetic_order": "none"}, "notes_on_the_results": {"notes": ["Part of Nb 4d lies far down, among the s bands, which pull its lower mark down to −9.2 eV, and can pull its centre too, which comes out at −3.20 eV, so neither is given as a value.", "The highest energy at which K 3p holds most of the states is −12.58 eV, and the next band begins 8.30 eV above that.", "The remaining notes are on the crystal's structure and ground state.", "The crystal's relaxation began in space group R3m with 8 atoms in the primitive cell, and ended within 0.03 Å of the higher symmetry of space group F-43m.", "The crystal lies 28 meV per atom above another structure of this formula, one built by analogy with a form of TlNbBr₆, in space group C2/c."]}, "run_times": {"this_property": ["Our DFT code, r²SCAN+rVV10 single point with density of states (8 atoms, 5×5×5 k-mesh, 10×10×10 k-mesh for the density of states): 34 s on 16 vCPUs (Intel Xeon)."]}}